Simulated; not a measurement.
{"formula": "Rb2Pd3Se4", "space_group": "Fddd", "property": "point defect", "of": {"defect": "interstitial Pd"}, "method": {"name": "r²SCAN+rVV10 supercell at one k-point, searched from several starting structures in PBEsol, corrected for its size, and set against HSE06's band edges", "program": "VASP 6.6.1, with our DFT code for the band edges and the permittivity, and pydefect 0.10.1 for the correction"}, "notes": ["Charges from +4 to 0 were calculated, in a supercell of 54 atoms whose images lie 11.0 Å apart. There, at one mean-value k-point, away from Γ, VASP relaxed nine defect structures with PBEsol, and then, with r²SCAN+rVV10, the best at each charge that the defect held. A relaxation stops, often at its first step in the second functional, once it is predicted to gain under 4 meV more in the first or 8 meV in the second, and that gain is counted. One that runs out of steps may have up to 50 meV left. The size correction (after Kumagai and Oba) uses a static permittivity of 8.7 to 10.7 by axis.", "Each charge's spin was chosen at a k-point that splits degenerate levels, and in PBEsol unless another came close there, so a higher one may be the true one. Only its likeliest places were calculated, so a lower one may have been missed. Only the nearest neighbours are listed, so longer bonds may be left out."], "caution": "Some of these results are doubtful; see the notes after them.", "structure": {"origin_choice": 2, "cell": {"a": 6.36, "b": 11.051, "c": 26.861}, "sites": [["Rb", "16g", 0.125, 0.125, 0.5502], ["Pd", "8a", 0.125, 0.125, 0.125], ["Pd", "16g", 0.125, 0.125, 0.3746], ["Se", "32h", 0.1217, 0.2914, 0.0637]], "relaxed_in": "r²SCAN+rVV10", "starting_structure": "a calculated one from the Materials Project"}, "values": {"host_band_gap_eV": 1.63, "stable_charges": [1, 0], "further_charges_may_be_stable": true, "transition_levels": [{"charges": "+1/0", "above_valence_band_eV": 0.18, "below_conduction_band_eV": 1.45}], "formation_energy_with_fermi_level_at_valence_band_top_eV": {"+1": 0.61, "0": 0.79}, "formation_energy_with_fermi_level_in_mid_gap_eV": 0.79, "growth_for_these_energies": {"favours_the_defect": "most", "chemical_potentials_from_elements_at_0_K_eV": {"Pd": 0.0}, "in_equilibrium_with": ["elemental Pd"]}, "opposite_growth": {"chemical_potentials_from_elements_at_0_K_eV": {"Pd": -0.8}, "in_equilibrium_with": ["solid PdSe₂ (structure by analogy)", "solid Rb₂Se₃ from the Materials Project"], "adds_to_formation_energy_eV": 0.8}, "unpaired_electrons": {"+1": 1, "0": 0}}, "ground_state": {"method": "r²SCAN+rVV10", "program": "our DFT code", "energy_above_hull_meV_per_atom": 0, "magnetic_order": "none"}, "notes_on_the_results": {"notes": ["Aligned by the mean electrostatic potential, HSE06's valence-band top lies 0.32 eV below r²SCAN+rVV10's, and its conduction-band bottom 0.27 eV above r²SCAN+rVV10's, whose gap is 1.04 eV with the supercell's settings. Unless it is said below, a deep level stays put while those edges move, so its depth changes by that edge's shift.", "At a charge of +1 the hole has a wide orbital made of the band's own states, so that hole's energy is counted from the valence-band top, and moves with it from r²SCAN to HSE06.", "At a charge of +1, with one unpaired electron and 31% of the atoms' spin on one Pd, it has 4 Se at 2.54 Å. At a charge of 0, it has 4 Se at 2.53 to 2.56 Å.", "The following capture's numbers are only for information, and aren't settled, since a carrier has a wide orbital, which so small a cell confines. At a charge of +1 the defect can capture an electron from the conduction-band bottom, which frees 1.45 eV. The atoms then move, by 2.2 amu^½ Å in mass-weighted distance, and give 0.08 eV to phonons, so the emission peaks at 1.37 eV. Of that relaxation, 0.04 eV is the correction for the cell's size, mostly for the ions' polarisation beyond it. The motion and its forces are only those within the cell. They relax too little within the cell for the phonons' energy to be told from noise, but by a classical estimate the band is 0.15 eV wide at half its height at 300 K. As it came, that energy is 17 meV, for a Huang–Rhys factor of 4.7, which is only for information. The two states' parabolas cross 5.8 eV up, which is the classical barrier to capture without light. Any error in HSE06's gap passes into these energies.", "Where Pd has a partly filled d or f shell, its levels are less sure, since r²SCAN misplaces such a shell. This method has missed carriers that trap themselves on low-spin Co in its oxides, so it may miss one on Pd here, and a level near a band edge may in truth be deeper. No run was made at a negative charge, since the search stops where PBEsol shows no level of the defect's own for more electrons, so such a state isn't ruled out. Not every starting structure settled in the search for a distortion that traps an electron at a charge of +2, so a lower state at a charge of +1 may have been missed.", "With the Fermi level at the valence-band top, the formation energy is 0.76 eV at a charge of +2. By these runs that charge is never stable, and in a larger cell the defect may not keep it.", "The remaining notes are on the crystal's structure and ground state.", "At its size, the gap in r²SCAN+rVV10 is typically 20 to 40% too narrow, by our tests, and can be under half the real one."], "on_the_method": {"known_error": "This sort of defect wasn't checked systematically, but donors' levels deeper than 0.1 eV were 0.4 eV from measured ones on average, and anion vacancies' 0.6 eV; formation energies were 0.5 eV off for Schottky and Frenkel pairs, nearly all in halides, and a like calculation of neutral oxygen vacancies was 0.8 eV off."}}, "run_times": {"this_property": ["Our DFT code, r²SCAN single point, 2 runs (18 atoms): 17 s (20 k-points) and 32 s (96 k-points) on 4 vCPUs (AMD EPYC).", "Our DFT code, r²SCAN single point with band energies, 3 runs (18 atoms, 20 k-points): from 12 s (bands at 34 k-points) to 15 s (bands at 43 k-points) on 16 vCPUs (AMD EPYC), summing to 40 s.", "Our DFT code, HSE06 single point with band energies (18 atoms, 50 k-points, bands at 4 k-points): 5.9 min on 32 vCPUs (AMD EPYC).", "Our DFT code, r²SCAN single point with band energies (18 atoms, 75 k-points, bands at 4 k-points): 14 s on 4 vCPUs (AMD EPYC).", "Our DFT code, r²SCAN DFPT Γ-point phonons, permittivity and Born charges with their ground state (18 atoms, 75 k-points, further k-points of its own for the field's response): 2.0 min on 16 vCPUs (AMD EPYC).", "pydefect, finite-size charge corrections, 10 runs: 2 to 3 s each on 4 vCPUs (AMD EPYC), summing to 21 s.", "Its runs, timed or not, include those on the perfect crystal, and any on an element, but not those behind its hull of competing phases."]}}